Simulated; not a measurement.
{"material": "amorphous Y₀.₈Ta₀.₂O₁.₀₃N₀.₄₄ on 4H-SiC", "family": "amorphous insulators on GaN and silicon carbide", "design": {"channel": "4H-SiC", "host": "Y", "guest": "Ta", "share": 0.2, "nitrogen": 0.3}, "what": "one periodic stack of amorphous Y₀.₈Ta₀.₂O₁.₀₃N₀.₄₄ and 4H-SiC(0001), with two interfaces", "formula": "Ta8Y31C120H24N21O47Si120", "method": "Quenched from the melt with the learned potential PET-MAD, and partly relaxed in r²SCAN with the channel's inner planes held. The barriers use this stack's line-up, HSE06 edges for the channel, and dielectric-dependent PBE0 edges for the vibrating glass. The channel is two mirrored halves, whose backs are capped with hydrogen and face each other across a gap.", "check_against_measurements": {"summary": "Barriers for holes were compared with 18 photoemission values from three groups, mostly of simple oxides on GaN. A change of insulator within one group's values was 0.63 eV off, against 1.03 eV for predicting no change, but among the metal oxides alone it was hardly better than predicting no change. Barriers for electrons failed the same check (1.6 eV off, no better than no change), and oxynitrides, the interface's own dipole and the other properties are unchecked.", "properties": {"barrier for holes": {"bar": "missed, with an error in a change of 0.63 eV, where 0.5 was allowed and predicting no change gives 1.03", "least_change_taken_as_resolved": "0.65 eV"}}, "failed": {"barrier for electrons": "an error in a change of 1.63 eV, against a bar of 0.50 and 1.60 for predicting no change"}}, "known_limit": "Against 12 measured cases on GaN and SiC, ten of this method's conduction edges were within about 0.8 eV, as often high as low. MgO's was about 3 eV too low, and that of an oxide of Al and Ti 1.5 eV too high. So a change in the barrier for electrons between insulators was no better than predicting none.", "caveats": ["By our own rule, a cell is partly crystallised if its cations' strongest Bragg peak is over half a perfect crystal's. Glassy ones have 0.15 to 0.4 of it, and some lie between.", "The hybrid's gaps of these glasses can miss those of real films by about 2 eV either way. Silica's is 9.9 eV against a measured 8.9 (Afanas'ev and Stesmans, 2000), and MgO's barriers on GaN are 2.3 eV for holes and 0.1 for electrons, against a measured 1.2 and 2.8 (Supardan and colleagues, 2019)."], "quench_ps": 13.8, "partly_crystallised": false, "strongest_bragg_peak_of_the_cations": 0.382, "barriers_ev": {"electrons": 0.426, "holes": 0.666}, "r2scan_gap_at_one_k_point_ev": 0.285, "largest_force_left_ev_angstrom": 0.229, "structure_from_learned_potential": {"lattice_angstrom": [[9.228, 5.328, 0.0], [-9.228, 5.328, 0.0], [0.0, 0.0, 46.834]], "sites_fractional": [["Si", 0.9994, 0.5029, 0.585], ["Si", 0.1687, 0.8368, 0.5867], ["Si", 0.0091, 0.0067, 0.5845], ["Si", 0.1696, 0.3413, 0.5851], ["Si", 0.3336, 0.6703, 0.5827], ["Si", 0.3387, 0.1805, 0.5891], ["Si", 0.5014, 0.5063, 0.5852], ["Si", 0.6679, 0.8355, 0.5839], ["Si", 0.5036, 0.0126, 0.5865], ["Si", 0.6744, 0.3423, 0.5849], ["Si", 0.8345, 0.6703, 0.5843], ["Si", 0.839, 0.1674, 0.5897], ["C", 0.1673, 0.6708, 0.5714], ["C", 0.3344, 0.0079, 0.5736], ["C", 0.1728, 0.1754, 0.572], ["C", 0.3362, 0.5054, 0.5707], ["C", 0.5022, 0.8417, 0.5721], ["C", 0.5036, 0.3398, 0.5723], ["C", 0.6674, 0.6695, 0.5712], ["C", 0.837, 0.0019, 0.5722], ["C", 0.6728, 0.1719, 0.5728], ["C", 0.8365, 0.506, 0.5703], ["C", 0.0034, 0.837, 0.5713], ["C", 0.0005, 0.3358, 0.5722], ["Si", 0.1666, 0.6673, 0.5313], ["Si", 0.3334, 0.0021, 0.5326], ["Si", 0.1682, 0.1682, 0.5319], ["Si", 0.3335, 0.5005, 0.5309], ["Si", 0.4998, 0.8348, 0.5314], ["Si", 0.5, 0.3338, 0.532], ["Si", 0.6669, 0.6667, 0.5312], ["Si", 0.8342, 0.0009, 0.5319], ["Si", 0.6682, 0.1674, 0.5324], ["Si", 0.8338, 0.5008, 0.531], ["Si", 0.0008, 0.8338, 0.5315], ["Si", 0.9991, 0.3329, 0.5321], ["C", 0.1667, 0.5, 0.5181], ["C", 0.3333, 0.8333, 0.5181], ["C", 0.1667, 1.0, 0.5181], ["C", 0.3333, 0.3333, 0.5181], ["C", 0.5, 0.6667, 0.5181], ["C", 0.5, 0.1667, 0.5181], ["C", 0.6667, 0.5, 0.5181], ["C", 0.8333, 0.8333, 0.5181], ["C", 0.6667, 1.0, 0.5181], ["C", 0.8333, 0.3333, 0.5181], ["C", 0.0, 0.6667, 0.5181], ["C", 0.0, 0.1667, 0.5181], ["Si", 0.1667, 0.5, 0.4776], ["Si", 0.3333, 0.8333, 0.4776], ["Si", 0.1667, 1.0, 0.4776], ["Si", 0.3333, 0.3333, 0.4776], ["Si", 0.5, 0.6667, 0.4776], ["Si", 0.5, 0.1667, 0.4776], ["Si", 0.6667, 0.5, 0.4776], ["Si", 0.8333, 0.8333, 0.4776], ["Si", 0.6667, 1.0, 0.4776], ["Si", 0.8333, 0.3333, 0.4776], ["Si", 0.0, 0.6667, 0.4776], ["Si", 0.0, 0.1667, 0.4776], ["C", 0.1667, 0.6667, 0.4641], ["C", 0.3333, 0.0, 0.4641], ["C", 0.1667, 0.1667, 0.4641], ["C", 0.3333, 0.5, 0.4641], ["C", 0.5, 0.8333, 0.4641], ["C", 0.5, 0.3333, 0.4641], ["C", 0.6667, 0.6667, 0.4641], ["C", 0.8333, 0.0, 0.4641], ["C", 0.6667, 0.1667, 0.4641], ["C", 0.8333, 0.5, 0.4641], ["C", 0.0, 0.8333, 0.4641], ["C", 0.0, 0.3333, 0.4641], ["Si", 0.1667, 0.6667, 0.4238], ["Si", 0.3333, 0.0, 0.4238], ["Si", 0.1667, 0.1667, 0.4238], ["Si", 0.3333, 0.5, 0.4238], ["Si", 0.5, 0.8333, 0.4238], ["Si", 0.5, 0.3333, 0.4238], ["Si", 0.6667, 0.6667, 0.4238], ["Si", 0.8333, 0.0, 0.4238], ["Si", 0.6667, 0.1667, 0.4238], ["Si", 0.8333, 0.5, 0.4238], ["Si", 0.0, 0.8333, 0.4238], ["Si", 0.0, 0.3333, 0.4238], ["C", 1.0, 0.5, 0.4105], ["C", 0.1667, 0.8333, 0.4105], ["C", 0.0, 0.0, 0.4105], ["C", 0.1667, 0.3333, 0.4105], ["C", 0.3333, 0.6667, 0.4105], ["C", 0.3333, 0.1667, 0.4105], ["C", 0.5, 0.5, 0.4105], ["C", 0.6667, 0.8333, 0.4105], ["C", 0.5, 1.0, 0.4105], ["C", 0.6667, 0.3333, 0.4105], ["C", 0.8333, 0.6667, 0.4105], ["C", 0.8333, 0.1667, 0.4105], ["Si", 1.0, 0.5, 0.3701], ["Si", 0.1667, 0.8333, 0.3701], ["Si", 0.0, 0.0, 0.3701], ["Si", 0.1667, 0.3333, 0.3701], ["Si", 0.3333, 0.6667, 0.3701], ["Si", 0.3333, 0.1667, 0.3701], ["Si", 0.5, 0.5, 0.3701], ["Si", 0.6667, 0.8333, 0.3701], ["Si", 0.5, 1.0, 0.3701], ["Si", 0.6667, 0.3333, 0.3701], ["Si", 0.8333, 0.6667, 0.3701], ["Si", 0.8333, 0.1667, 0.3701], ["C", 0.1667, 0.6667, 0.3566], ["C", 0.3333, 0.0, 0.3566], ["C", 0.1667, 0.1667, 0.3566], ["C", 0.3333, 0.5, 0.3566], ["C", 0.5, 0.8333, 0.3566], ["C", 0.5, 0.3333, 0.3566], ["C", 0.6667, 0.6667, 0.3566], ["C", 0.8333, 0.0, 0.3566], ["C", 0.6667, 0.1667, 0.3566], ["C", 0.8333, 0.5, 0.3566], ["C", 0.0, 0.8333, 0.3566], ["C", 0.0, 0.3333, 0.3566], ["H", 0.1667, 0.6667, 0.3338], ["H", 0.3333, 0.0, 0.3338], ["H", 0.1667, 0.1667, 0.3338], ["H", 0.3333, 0.5, 0.3338], ["H", 0.5, 0.8333, 0.3338], ["H", 0.5, 0.3333, 0.3338], ["H", 0.6667, 0.6667, 0.3338], ["H", 0.8333, 0.0, 0.3338], ["H", 0.6667, 0.1667, 0.3338], ["H", 0.8333, 0.5, 0.3338], ["H", 0.0, 0.8333, 0.3338], ["H", 0.0, 0.3333, 0.3338], ["Si", 0.9976, 0.5022, 0.9981], ["Si", 0.1593, 0.8329, 0.9985], ["Si", 0.0021, 0.001, 0.0011], ["Si", 0.1577, 0.3266, 0.001], ["Si", 0.3287, 0.6618, 0.0002], ["Si", 0.3393, 0.1694, 0.993], ["Si", 0.4929, 0.4984, 0.9997], ["Si", 0.6652, 0.8333, 0.0079], ["Si", 0.4889, 0.9893, 0.0007], ["Si", 0.6664, 0.3392, 0.0006], ["Si", 0.829, 0.6645, 0.9995], ["Si", 0.827, 0.1718, 0.9972], ["C", 0.1651, 0.6682, 0.0124], ["C", 0.3276, 0.9994, 0.0119], ["C", 0.1702, 0.1662, 0.0126], ["C", 0.3266, 0.496, 0.0135], ["C", 0.496, 0.828, 0.0145], ["C", 0.4972, 0.3344, 0.0124], ["C", 0.663, 0.6648, 0.0135], ["C", 0.8318, 0.0042, 0.0127], ["C", 0.6592, 0.1637, 0.012], ["C", 0.8338, 0.5027, 0.0137], ["C", 0.9945, 0.8308, 0.0134], ["C", 0.9932, 0.3328, 0.0129], ["Si", 0.166, 0.6668, 0.0532], ["Si", 0.3318, 0.001, 0.0527], ["Si", 0.1691, 0.1667, 0.0531], ["Si", 0.3317, 0.4986, 0.0538], ["Si", 0.4985, 0.8323, 0.055], ["Si", 0.4982, 0.3323, 0.0529], ["Si", 0.6662, 0.6653, 0.0546], ["Si", 0.8339, 0.0021, 0.0543], ["Si", 0.6657, 0.1667, 0.0531], ["Si", 0.8341, 0.5007, 0.0537], ["Si", 0.9998, 0.8327, 0.0537], ["Si", 0.9983, 0.3334, 0.0533], ["C", 0.1667, 0.5, 0.0671], ["C", 0.3333, 0.8333, 0.0671], ["C", 0.1667, 1.0, 0.0671], ["C", 0.3333, 0.3333, 0.0671], ["C", 0.5, 0.6667, 0.0671], ["C", 0.5, 0.1667, 0.0671], ["C", 0.6667, 0.5, 0.0671], ["C", 0.8333, 0.8333, 0.0671], ["C", 0.6667, 1.0, 0.0671], ["C", 0.8333, 0.3333, 0.0671], ["C", 0.0, 0.6667, 0.0671], ["C", 0.0, 0.1667, 0.0671], ["Si", 0.1667, 0.5, 0.1075], ["Si", 0.3333, 0.8333, 0.1075], ["Si", 0.1667, 1.0, 0.1075], ["Si", 0.3333, 0.3333, 0.1075], ["Si", 0.5, 0.6667, 0.1075], ["Si", 0.5, 0.1667, 0.1075], ["Si", 0.6667, 0.5, 0.1075], ["Si", 0.8333, 0.8333, 0.1075], ["Si", 0.6667, 1.0, 0.1075], ["Si", 0.8333, 0.3333, 0.1075], ["Si", 0.0, 0.6667, 0.1075], ["Si", 0.0, 0.1667, 0.1075], ["C", 0.1667, 0.6667, 0.121], ["C", 0.3333, 0.0, 0.121], ["C", 0.1667, 0.1667, 0.121], ["C", 0.3333, 0.5, 0.121], ["C", 0.5, 0.8333, 0.121], ["C", 0.5, 0.3333, 0.121], ["C", 0.6667, 0.6667, 0.121], ["C", 0.8333, 0.0, 0.121], ["C", 0.6667, 0.1667, 0.121], ["C", 0.8333, 0.5, 0.121], ["C", 0.0, 0.8333, 0.121], ["C", 0.0, 0.3333, 0.121], ["Si", 0.1667, 0.6667, 0.1613], ["Si", 0.3333, 0.0, 0.1613], ["Si", 0.1667, 0.1667, 0.1613], ["Si", 0.3333, 0.5, 0.1613], ["Si", 0.5, 0.8333, 0.1613], ["Si", 0.5, 0.3333, 0.1613], ["Si", 0.6667, 0.6667, 0.1613], ["Si", 0.8333, 0.0, 0.1613], ["Si", 0.6667, 0.1667, 0.1613], ["Si", 0.8333, 0.5, 0.1613], ["Si", 0.0, 0.8333, 0.1613], ["Si", 0.0, 0.3333, 0.1613], ["C", 1.0, 0.5, 0.1746], ["C", 0.1667, 0.8333, 0.1746], ["C", 0.0, 0.0, 0.1746], ["C", 0.1667, 0.3333, 0.1746], ["C", 0.3333, 0.6667, 0.1746], ["C", 0.3333, 0.1667, 0.1746], ["C", 0.5, 0.5, 0.1746], ["C", 0.6667, 0.8333, 0.1746], ["C", 0.5, 1.0, 0.1746], ["C", 0.6667, 0.3333, 0.1746], ["C", 0.8333, 0.6667, 0.1746], ["C", 0.8333, 0.1667, 0.1746], ["Si", 1.0, 0.5, 0.215], ["Si", 0.1667, 0.8333, 0.215], ["Si", 0.0, 0.0, 0.215], ["Si", 0.1667, 0.3333, 0.215], ["Si", 0.3333, 0.6667, 0.215], ["Si", 0.3333, 0.1667, 0.215], ["Si", 0.5, 0.5, 0.215], ["Si", 0.6667, 0.8333, 0.215], ["Si", 0.5, 1.0, 0.215], ["Si", 0.6667, 0.3333, 0.215], ["Si", 0.8333, 0.6667, 0.215], ["Si", 0.8333, 0.1667, 0.215], ["C", 0.1667, 0.6667, 0.2285], ["C", 0.3333, 0.0, 0.2285], ["C", 0.1667, 0.1667, 0.2285], ["C", 0.3333, 0.5, 0.2285], ["C", 0.5, 0.8333, 0.2285], ["C", 0.5, 0.3333, 0.2285], ["C", 0.6667, 0.6667, 0.2285], ["C", 0.8333, 0.0, 0.2285], ["C", 0.6667, 0.1667, 0.2285], ["C", 0.8333, 0.5, 0.2285], ["C", 0.0, 0.8333, 0.2285], ["C", 0.0, 0.3333, 0.2285], ["H", 0.1667, 0.6667, 0.2514], ["H", 0.3333, 0.0, 0.2514], ["H", 0.1667, 0.1667, 0.2514], ["H", 0.3333, 0.5, 0.2514], ["H", 0.5, 0.8333, 0.2514], ["H", 0.5, 0.3333, 0.2514], ["H", 0.6667, 0.6667, 0.2514], ["H", 0.8333, 0.0, 0.2514], ["H", 0.6667, 0.1667, 0.2514], ["H", 0.8333, 0.5, 0.2514], ["H", 0.0, 0.8333, 0.2514], ["H", 0.0, 0.3333, 0.2514], ["O", 0.9981, 0.5084, 0.9635], ["Y", 0.8397, 0.947, 0.6454], ["O", 0.1037, 0.2458, 0.913], ["N", 0.2752, 0.2006, 0.8597], ["O", 0.4343, 0.5214, 0.8302], ["O", 0.8666, 0.6313, 0.8054], ["O", 0.335, 0.6603, 0.9652], ["Y", 0.5674, 0.6042, 0.8719], ["Ta", 0.273, 0.302, 0.8276], ["O", 0.6874, 0.3562, 0.619], ["Y", 0.2472, 0.9679, 0.8482], ["Y", 0.909, 0.6593, 0.8605], ["Y", 0.5318, 0.1648, 0.7943], ["O", 0.1807, 0.5739, 0.9136], ["O", 0.4195, 0.7164, 0.8668], ["N", 0.3786, 0.0333, 0.7598], ["O", 0.1816, 0.9367, 0.8045], ["N", 0.3099, 0.5718, 0.6664], ["O", 0.9603, 0.8349, 0.6652], ["O", 0.833, 0.6698, 0.6191], ["O", 0.437, 0.971, 0.9084], ["Y", 0.9483, 0.8187, 0.7125], ["O", 0.1425, 0.7355, 0.854], ["Y", 0.2421, 0.5164, 0.7547], ["N", 0.3652, 0.1774, 0.9563], ["O", 0.7898, 0.6622, 0.9019], ["N", 0.6842, 0.7817, 0.7927], ["Y", 0.1794, 0.5673, 0.8662], ["Y", 0.4662, 0.8158, 0.6414], ["O", 0.141, 0.3927, 0.8343], ["Y", 0.5483, 0.2428, 0.6507], ["N", 0.1926, 0.0489, 0.7052], ["Y", 0.1826, 0.0096, 0.6518], ["N", 0.8254, 0.1781, 0.9594], ["N", 0.0244, 0.6095, 0.6802], ["O", 0.7158, 0.6987, 0.7216], ["N", 0.5003, 0.0252, 0.8368], ["Y", 0.2889, 0.7961, 0.9365], ["Y", 0.4028, 0.9908, 0.7165], ["Ta", 0.104, 0.1673, 0.7059], ["Y", 0.7027, 0.3089, 0.8611], ["N", 0.3483, 0.2039, 0.626], ["N", 0.8549, 0.1566, 0.6254], ["O", 0.6987, 0.8395, 0.8613], ["N", 0.1718, 0.2803, 0.7394], ["O", 0.1121, 0.9571, 0.9002], ["O", 0.4911, 0.5123, 0.9651], ["Y", 0.9335, 0.8689, 0.8002], ["Y", 0.5054, 0.7789, 0.8204], ["O", 0.3323, 0.8641, 0.6735], ["O", 0.9318, 0.4649, 0.8743], ["Y", 0.5771, 0.9558, 0.8757], ["O", 0.6813, 0.355, 0.9661], ["O", 0.1399, 0.8262, 0.9631], ["O", 0.605, 0.1523, 0.6905], ["Y", 0.5956, 0.5273, 0.7989], ["Y", 0.2801, 0.1797, 0.9101], ["Ta", 0.2248, 0.6712, 0.6883], ["Y", 0.2953, 0.4757, 0.9375], ["O", 0.1614, 0.2522, 0.6684], ["O", 0.6532, 0.8237, 0.6188], ["O", 0.1856, 0.3638, 0.6193], ["O", 0.4719, 0.9499, 0.9668], ["Y", 0.6381, 0.4852, 0.9342], ["N", 0.9941, 0.5154, 0.6208], ["O", 0.4419, 0.4517, 0.9074], ["Y", 0.9169, 0.4065, 0.9229], ["O", 0.4874, 0.5133, 0.62], ["N", 0.9995, 0.0063, 0.9651], ["N", 0.6812, 0.3166, 0.9079], ["N", 0.1558, 0.8226, 0.6233], ["O", 0.9004, 0.008, 0.7056], ["Y", 0.0137, 0.3519, 0.6489], ["O", 0.0786, 0.1452, 0.8061], ["O", 0.6562, 0.9318, 0.6726], ["O", 0.8117, 0.6599, 0.9647], ["Ta", 0.9879, 0.6669, 0.6417], ["N", 0.2816, 0.721, 0.7276], ["Y", 0.9278, 0.0043, 0.8742], ["Ta", 0.8549, 0.4752, 0.7833], ["O", 0.978, 0.8789, 0.8457], ["O", 0.9164, 0.251, 0.6923], ["Ta", 0.7369, 0.0851, 0.6989], ["O", 0.0279, 0.0095, 0.6189], ["Y", 0.9304, 0.2287, 0.8219], ["Y", 0.2138, 0.8018, 0.7738], ["O", 0.5016, 0.0158, 0.6216], ["O", 0.8243, 0.1415, 0.8616], ["Y", 0.9545, 0.8284, 0.9338], ["O", 0.0312, 0.8738, 0.7569], ["N", 0.4819, 0.3912, 0.6772], ["O", 0.6755, 0.4968, 0.8482], ["O", 0.4649, 0.545, 0.7536], ["Ta", 0.9625, 0.1296, 0.9428], ["Y", 0.5708, 0.4718, 0.7236], ["Y", 0.6019, 0.7816, 0.7499], ["O", 0.0454, 0.5391, 0.7681], ["Ta", 0.3565, 0.4098, 0.6512], ["O", 0.1397, 0.3131, 0.9661], ["Y", 0.5649, 0.1478, 0.9418], ["Y", 0.2194, 0.1149, 0.7671], ["N", 0.6862, 0.4243, 0.7613], ["O", 0.3602, 0.7135, 0.7852], ["N", 0.7867, 0.3118, 0.8078], ["O", 0.6404, 0.0007, 0.7331], ["O", 0.8495, 0.9697, 0.9176], ["N", 0.3952, 0.2785, 0.7994]]}, "structure_after_r2scan": {"lattice_angstrom": [[9.228, 5.328, 0.0], [-9.228, 5.328, 0.0], [0.0, 0.0, 46.834]], "sites_fractional": [["Si", 0.9964, 0.498, 0.586], ["Si", 0.1658, 0.8345, 0.5871], ["Si", 0.0101, 0.0041, 0.5844], ["Si", 0.1682, 0.3354, 0.5847], ["Si", 0.3313, 0.6655, 0.5766], ["Si", 0.3375, 0.1725, 0.5873], ["Si", 0.5024, 0.5022, 0.5852], ["Si", 0.6644, 0.8297, 0.5839], ["Si", 0.5013, 0.0054, 0.5864], ["Si", 0.6712, 0.3377, 0.5855], ["Si", 0.8329, 0.6683, 0.584], ["Si", 0.8371, 0.1661, 0.5899], ["C", 0.165, 0.6672, 0.5722], ["C", 0.3332, 0.0022, 0.5735], ["C", 0.1725, 0.1719, 0.5714], ["C", 0.3356, 0.5012, 0.5707], ["C", 0.4991, 0.836, 0.5718], ["C", 0.5022, 0.3359, 0.5722], ["C", 0.6658, 0.6661, 0.5711], ["C", 0.835, 0.9986, 0.5731], ["C", 0.6698, 0.1676, 0.5731], ["C", 0.8348, 0.5025, 0.5711], ["C", 0.0023, 0.834, 0.5712], ["C", 0.0001, 0.3334, 0.5726], ["Si", 0.1652, 0.6666, 0.5308], ["Si", 0.333, 0.0013, 0.5324], ["Si", 0.1678, 0.1674, 0.5315], ["Si", 0.3335, 0.4992, 0.5302], ["Si", 0.5002, 0.8346, 0.5305], ["Si", 0.5003, 0.3334, 0.5319], ["Si", 0.667, 0.6661, 0.5311], ["Si", 0.8342, 0.0001, 0.5322], ["Si", 0.6676, 0.1672, 0.5325], ["Si", 0.8332, 0.4997, 0.5314], ["Si", 0.0007, 0.8337, 0.5315], ["Si", 0.9986, 0.3323, 0.5322], ["C", 0.1667, 0.5, 0.5181], ["C", 0.3333, 0.8333, 0.5181], ["C", 0.1667, 1.0, 0.5181], ["C", 0.3333, 0.3333, 0.5181], ["C", 0.5, 0.6667, 0.5181], ["C", 0.5, 0.1667, 0.5181], ["C", 0.6667, 0.5, 0.5181], ["C", 0.8333, 0.8333, 0.5181], ["C", 0.6667, 1.0, 0.5181], ["C", 0.8333, 0.3333, 0.5181], ["C", 0.0, 0.6667, 0.5181], ["C", 0.0, 0.1667, 0.5181], ["Si", 0.1667, 0.5, 0.4776], ["Si", 0.3333, 0.8333, 0.4776], ["Si", 0.1667, 1.0, 0.4776], ["Si", 0.3333, 0.3333, 0.4776], ["Si", 0.5, 0.6667, 0.4776], ["Si", 0.5, 0.1667, 0.4776], ["Si", 0.6667, 0.5, 0.4776], ["Si", 0.8333, 0.8333, 0.4776], ["Si", 0.6667, 1.0, 0.4776], ["Si", 0.8333, 0.3333, 0.4776], ["Si", 0.0, 0.6667, 0.4776], ["Si", 0.0, 0.1667, 0.4776], ["C", 0.1667, 0.6667, 0.4641], ["C", 0.3333, 0.0, 0.4641], ["C", 0.1667, 0.1667, 0.4641], ["C", 0.3333, 0.5, 0.4641], ["C", 0.5, 0.8333, 0.4641], ["C", 0.5, 0.3333, 0.4641], ["C", 0.6667, 0.6667, 0.4641], ["C", 0.8333, 0.0, 0.4641], ["C", 0.6667, 0.1667, 0.4641], ["C", 0.8333, 0.5, 0.4641], ["C", 0.0, 0.8333, 0.4641], ["C", 0.0, 0.3333, 0.4641], ["Si", 0.1667, 0.6667, 0.4238], ["Si", 0.3333, 0.0, 0.4238], ["Si", 0.1667, 0.1667, 0.4238], ["Si", 0.3333, 0.5, 0.4238], ["Si", 0.5, 0.8333, 0.4238], ["Si", 0.5, 0.3333, 0.4238], ["Si", 0.6667, 0.6667, 0.4238], ["Si", 0.8333, 0.0, 0.4238], ["Si", 0.6667, 0.1667, 0.4238], ["Si", 0.8333, 0.5, 0.4238], ["Si", 0.0, 0.8333, 0.4238], ["Si", 0.0, 0.3333, 0.4238], ["C", 1.0, 0.5, 0.4105], ["C", 0.1667, 0.8333, 0.4105], ["C", 0.0, 0.0, 0.4105], ["C", 0.1667, 0.3333, 0.4105], ["C", 0.3333, 0.6667, 0.4105], ["C", 0.3333, 0.1667, 0.4105], ["C", 0.5, 0.5, 0.4105], ["C", 0.6667, 0.8333, 0.4105], ["C", 0.5, 1.0, 0.4105], ["C", 0.6667, 0.3333, 0.4105], ["C", 0.8333, 0.6667, 0.4105], ["C", 0.8333, 0.1667, 0.4105], ["Si", 1.0, 0.5, 0.3701], ["Si", 0.1667, 0.8333, 0.3701], ["Si", 0.0, 0.0, 0.3701], ["Si", 0.1667, 0.3333, 0.3701], ["Si", 0.3333, 0.6667, 0.3701], ["Si", 0.3333, 0.1667, 0.3701], ["Si", 0.5, 0.5, 0.3701], ["Si", 0.6667, 0.8333, 0.3701], ["Si", 0.5, 1.0, 0.3701], ["Si", 0.6667, 0.3333, 0.3701], ["Si", 0.8333, 0.6667, 0.3701], ["Si", 0.8333, 0.1667, 0.3701], ["C", 0.1667, 0.6667, 0.3566], ["C", 0.3333, 0.0, 0.3566], ["C", 0.1667, 0.1667, 0.3566], ["C", 0.3333, 0.5, 0.3566], ["C", 0.5, 0.8333, 0.3566], ["C", 0.5, 0.3333, 0.3566], ["C", 0.6667, 0.6667, 0.3566], ["C", 0.8333, 0.0, 0.3566], ["C", 0.6667, 0.1667, 0.3566], ["C", 0.8333, 0.5, 0.3566], ["C", 0.0, 0.8333, 0.3566], ["C", 0.0, 0.3333, 0.3566], ["H", 0.1667, 0.6667, 0.3338], ["H", 0.3333, 0.0, 0.3338], ["H", 0.1667, 0.1667, 0.3338], ["H", 0.3333, 0.5, 0.3338], ["H", 0.5, 0.8333, 0.3338], ["H", 0.5, 0.3333, 0.3338], ["H", 0.6667, 0.6667, 0.3338], ["H", 0.8333, 0.0, 0.3338], ["H", 0.6667, 0.1667, 0.3338], ["H", 0.8333, 0.5, 0.3338], ["H", 0.0, 0.8333, 0.3338], ["H", 0.0, 0.3333, 0.3338], ["Si", 0.9993, 0.5011, 0.9981], ["Si", 0.1616, 0.8316, 0.9994], ["Si", 0.0041, 0.0012, 0.0017], ["Si", 0.1591, 0.3269, 0.0013], ["Si", 0.3291, 0.6618, 0.9997], ["Si", 0.3433, 0.1687, 0.9931], ["Si", 0.4933, 0.4983, 0.9998], ["Si", 0.6658, 0.8327, 0.0079], ["Si", 0.4891, 0.9891, 0.0008], ["Si", 0.6695, 0.339, 0.0003], ["Si", 0.8293, 0.6651, 0.9999], ["Si", 0.8282, 0.1677, 0.9975], ["C", 0.1659, 0.6669, 0.0128], ["C", 0.3287, 0.9988, 0.0125], ["C", 0.1721, 0.1673, 0.013], ["C", 0.3275, 0.4963, 0.0135], ["C", 0.4967, 0.8278, 0.0143], ["C", 0.5002, 0.3349, 0.0122], ["C", 0.6627, 0.6642, 0.0138], ["C", 0.8327, 0.0021, 0.0132], ["C", 0.6604, 0.1631, 0.0119], ["C", 0.8352, 0.5026, 0.0136], ["C", 0.9961, 0.8306, 0.0137], ["C", 0.9941, 0.3317, 0.013], ["Si", 0.1661, 0.6662, 0.0532], ["Si", 0.3321, 0.0011, 0.0528], ["Si", 0.1696, 0.1669, 0.0531], ["Si", 0.3316, 0.4986, 0.0536], ["Si", 0.4985, 0.832, 0.0548], ["Si", 0.4987, 0.3325, 0.0528], ["Si", 0.666, 0.6653, 0.0546], ["Si", 0.8338, 0.0014, 0.0543], ["Si", 0.6657, 0.1666, 0.053], ["Si", 0.8344, 0.5008, 0.0535], ["Si", 0.9999, 0.8324, 0.0537], ["Si", 0.9982, 0.3331, 0.0532], ["C", 0.1667, 0.5, 0.0671], ["C", 0.3333, 0.8333, 0.0671], ["C", 0.1667, 1.0, 0.0671], ["C", 0.3333, 0.3333, 0.0671], ["C", 0.5, 0.6667, 0.0671], ["C", 0.5, 0.1667, 0.0671], ["C", 0.6667, 0.5, 0.0671], ["C", 0.8333, 0.8333, 0.0671], ["C", 0.6667, 1.0, 0.0671], ["C", 0.8333, 0.3333, 0.0671], ["C", 0.0, 0.6667, 0.0671], ["C", 0.0, 0.1667, 0.0671], ["Si", 0.1667, 0.5, 0.1075], ["Si", 0.3333, 0.8333, 0.1075], ["Si", 0.1667, 1.0, 0.1075], ["Si", 0.3333, 0.3333, 0.1075], ["Si", 0.5, 0.6667, 0.1075], ["Si", 0.5, 0.1667, 0.1075], ["Si", 0.6667, 0.5, 0.1075], ["Si", 0.8333, 0.8333, 0.1075], ["Si", 0.6667, 1.0, 0.1075], ["Si", 0.8333, 0.3333, 0.1075], ["Si", 0.0, 0.6667, 0.1075], ["Si", 0.0, 0.1667, 0.1075], ["C", 0.1667, 0.6667, 0.121], ["C", 0.3333, 0.0, 0.121], ["C", 0.1667, 0.1667, 0.121], ["C", 0.3333, 0.5, 0.121], ["C", 0.5, 0.8333, 0.121], ["C", 0.5, 0.3333, 0.121], ["C", 0.6667, 0.6667, 0.121], ["C", 0.8333, 0.0, 0.121], ["C", 0.6667, 0.1667, 0.121], ["C", 0.8333, 0.5, 0.121], ["C", 0.0, 0.8333, 0.121], ["C", 0.0, 0.3333, 0.121], ["Si", 0.1667, 0.6667, 0.1613], ["Si", 0.3333, 0.0, 0.1613], ["Si", 0.1667, 0.1667, 0.1613], ["Si", 0.3333, 0.5, 0.1613], ["Si", 0.5, 0.8333, 0.1613], ["Si", 0.5, 0.3333, 0.1613], ["Si", 0.6667, 0.6667, 0.1613], ["Si", 0.8333, 0.0, 0.1613], ["Si", 0.6667, 0.1667, 0.1613], ["Si", 0.8333, 0.5, 0.1613], ["Si", 0.0, 0.8333, 0.1613], ["Si", 0.0, 0.3333, 0.1613], ["C", 1.0, 0.5, 0.1746], ["C", 0.1667, 0.8333, 0.1746], ["C", 0.0, 0.0, 0.1746], ["C", 0.1667, 0.3333, 0.1746], ["C", 0.3333, 0.6667, 0.1746], ["C", 0.3333, 0.1667, 0.1746], ["C", 0.5, 0.5, 0.1746], ["C", 0.6667, 0.8333, 0.1746], ["C", 0.5, 1.0, 0.1746], ["C", 0.6667, 0.3333, 0.1746], ["C", 0.8333, 0.6667, 0.1746], ["C", 0.8333, 0.1667, 0.1746], ["Si", 1.0, 0.5, 0.215], ["Si", 0.1667, 0.8333, 0.215], ["Si", 0.0, 0.0, 0.215], ["Si", 0.1667, 0.3333, 0.215], ["Si", 0.3333, 0.6667, 0.215], ["Si", 0.3333, 0.1667, 0.215], ["Si", 0.5, 0.5, 0.215], ["Si", 0.6667, 0.8333, 0.215], ["Si", 0.5, 1.0, 0.215], ["Si", 0.6667, 0.3333, 0.215], ["Si", 0.8333, 0.6667, 0.215], ["Si", 0.8333, 0.1667, 0.215], ["C", 0.1667, 0.6667, 0.2285], ["C", 0.3333, 0.0, 0.2285], ["C", 0.1667, 0.1667, 0.2285], ["C", 0.3333, 0.5, 0.2285], ["C", 0.5, 0.8333, 0.2285], ["C", 0.5, 0.3333, 0.2285], ["C", 0.6667, 0.6667, 0.2285], ["C", 0.8333, 0.0, 0.2285], ["C", 0.6667, 0.1667, 0.2285], ["C", 0.8333, 0.5, 0.2285], ["C", 0.0, 0.8333, 0.2285], ["C", 0.0, 0.3333, 0.2285], ["H", 0.1667, 0.6667, 0.2514], ["H", 0.3333, 0.0, 0.2514], ["H", 0.1667, 0.1667, 0.2514], ["H", 0.3333, 0.5, 0.2514], ["H", 0.5, 0.8333, 0.2514], ["H", 0.5, 0.3333, 0.2514], ["H", 0.6667, 0.6667, 0.2514], ["H", 0.8333, 0.0, 0.2514], ["H", 0.6667, 0.1667, 0.2514], ["H", 0.8333, 0.5, 0.2514], ["H", 0.0, 0.8333, 0.2514], ["H", 0.0, 0.3333, 0.2514], ["O", 0.0028, 0.5063, 0.9637], ["Y", 0.8383, 0.9472, 0.6416], ["O", 0.1256, 0.2422, 0.9135], ["N", 0.27, 0.1781, 0.8588], ["O", 0.4146, 0.4857, 0.8282], ["O", 0.8557, 0.6089, 0.8045], ["O", 0.3318, 0.6591, 0.9647], ["Y", 0.5425, 0.5749, 0.8681], ["Ta", 0.259, 0.273, 0.8264], ["O", 0.6784, 0.3467, 0.6197], ["Y", 0.2409, 0.9435, 0.8485], ["Y", 0.9038, 0.6381, 0.8609], ["Y", 0.5193, 0.1479, 0.7945], ["O", 0.1833, 0.5758, 0.9116], ["O", 0.4167, 0.6964, 0.8609], ["N", 0.3673, 0.012, 0.7609], ["O", 0.1698, 0.9167, 0.8049], ["N", 0.2827, 0.5909, 0.6661], ["O", 0.9507, 0.8547, 0.6657], ["O", 0.8298, 0.6733, 0.6191], ["O", 0.4729, 0.9574, 0.909], ["Y", 0.9522, 0.7989, 0.7116], ["O", 0.1333, 0.7095, 0.8521], ["Y", 0.2415, 0.5124, 0.7526], ["N", 0.377, 0.1771, 0.9567], ["O", 0.8602, 0.6242, 0.9089], ["N", 0.6768, 0.7684, 0.7932], ["Y", 0.1714, 0.5437, 0.8645], ["Y", 0.465, 0.8024, 0.6461], ["O", 0.1245, 0.3558, 0.8354], ["Y", 0.5603, 0.2003, 0.6506], ["N", 0.1714, 0.0301, 0.7074], ["Y", 0.1774, 0.9998, 0.6558], ["N", 0.8258, 0.1633, 0.9601], ["N", 0.0129, 0.6427, 0.6819], ["O", 0.7201, 0.6642, 0.7192], ["N", 0.4903, 0.9925, 0.8342], ["Y", 0.2945, 0.8032, 0.9353], ["Y", 0.4266, 0.9808, 0.7203], ["Ta", 0.0904, 0.1549, 0.7074], ["Y", 0.6942, 0.2885, 0.8613], ["N", 0.3523, 0.1882, 0.6249], ["N", 0.8531, 0.1613, 0.6259], ["O", 0.7061, 0.8029, 0.8719], ["N", 0.1743, 0.2726, 0.7389], ["O", 0.1519, 0.9419, 0.9032], ["O", 0.4892, 0.5109, 0.9652], ["Y", 0.9281, 0.8493, 0.8016], ["Y", 0.4802, 0.774, 0.8158], ["O", 0.3418, 0.8874, 0.6746], ["O", 0.9251, 0.4383, 0.8718], ["Y", 0.5808, 0.9252, 0.8738], ["O", 0.6892, 0.354, 0.9658], ["O", 0.1459, 0.8249, 0.9643], ["O", 0.6319, 0.1489, 0.6929], ["Y", 0.576, 0.5084, 0.7961], ["Y", 0.2971, 0.176, 0.9103], ["Ta", 0.2135, 0.6911, 0.6886], ["Y", 0.2934, 0.4736, 0.9367], ["O", 0.1726, 0.2349, 0.6683], ["O", 0.6399, 0.8136, 0.6185], ["O", 0.1914, 0.3534, 0.619], ["O", 0.4684, 0.9492, 0.9671], ["Y", 0.6359, 0.4784, 0.9357], ["N", 0.993, 0.5098, 0.6224], ["O", 0.4492, 0.4528, 0.9075], ["Y", 0.9154, 0.4502, 0.9208], ["O", 0.4886, 0.5032, 0.62], ["N", 0.0078, 0.0099, 0.9659], ["N", 0.6692, 0.3075, 0.907], ["N", 0.1498, 0.818, 0.6238], ["O", 0.8838, 0.9918, 0.7177], ["Y", 0.0334, 0.3498, 0.6492], ["O", 0.0634, 0.1164, 0.8048], ["O", 0.6623, 0.9143, 0.6746], ["O", 0.8101, 0.6639, 0.9653], ["Ta", 0.98, 0.6616, 0.6409], ["N", 0.2747, 0.7204, 0.7277], ["Y", 0.9325, 0.9977, 0.8736], ["Ta", 0.8388, 0.4526, 0.7818], ["O", 0.9775, 0.8608, 0.8475], ["O", 0.9349, 0.221, 0.6906], ["Ta", 0.7484, 0.0637, 0.7016], ["O", 0.0351, 0.0121, 0.6186], ["Y", 0.9178, 0.205, 0.819], ["Y", 0.1873, 0.7781, 0.7731], ["O", 0.4976, 0.997, 0.6215], ["O", 0.8116, 0.105, 0.8582], ["Y", 0.9758, 0.8298, 0.9356], ["O", 0.0153, 0.8445, 0.7576], ["N", 0.4833, 0.3448, 0.6753], ["O", 0.6705, 0.4794, 0.8495], ["O", 0.4714, 0.5466, 0.7516], ["Ta", 0.9752, 0.133, 0.9432], ["Y", 0.5596, 0.444, 0.7227], ["Y", 0.6447, 0.7773, 0.747], ["O", 0.0225, 0.5087, 0.7645], ["Ta", 0.3634, 0.3499, 0.6466], ["O", 0.1424, 0.3143, 0.9663], ["Y", 0.5906, 0.1434, 0.9416], ["Y", 0.2073, 0.0918, 0.7657], ["N", 0.6644, 0.3978, 0.7611], ["O", 0.3076, 0.6682, 0.7878], ["N", 0.7745, 0.2929, 0.8071], ["O", 0.6319, 0.9774, 0.7346], ["O", 0.8779, 0.9711, 0.9174], ["N", 0.3806, 0.2561, 0.7972]]}, "definitions": "The barrier for holes is the channel's valence edge less the insulator's, and that for electrons is the insulator's conduction edge less the channel's. By our own rule, the glass's valence edge passes over one filled level for every 20 anions, which in oxides usually puts it 0.2 to 0.7 eV under the highest, and with nitrogen can put it further. Its conduction edge passes over up to as many empty levels that are spread over fewer than ten atoms.", "run_times": ["r²SCAN and HSE06 on the channel's crystal (8 atoms): 8 s on 16 vCPUs (Intel Xeon).", "melt, quench and vibrations of the glass with PET-MAD, 6 runs (99 atoms): 2,468 to 2,972 s each on 4 vCPUs (AMD EPYC).", "r²SCAN relaxation of the glass in the DFT code, 6 runs (99 atoms): 147 to 1,969 s each on 16 vCPUs (AMD EPYC, Intel Xeon).", "levels of the glass in the DFT code, once with HSE06 and twice with dielectric-dependent PBE0, 6 runs (99 atoms): 269 to 788 s each on 16 vCPUs (Intel Xeon).", "melt and quench of the insulator on the channel with PET-MAD, 10 runs (275 atoms): 1,098 to 1,495 s each on 16 vCPUs (AMD EPYC).", "r²SCAN relaxation of the stack in the DFT code, 10 runs (371 atoms): 267 to 527 s each on 16 vCPUs (AMD EPYC, Intel Xeon)."]}